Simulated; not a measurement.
{"formula": "GaSe2", "space_group": "P1", "property": "large polarons", "method": {"name": "r²SCAN+rVV10, by Fröhlich's model and Feynman's solution of it, from the band masses, the Born charges and the vibrations at Γ, with the response to a field in r²SCAN", "program": "dft", "known_error": "In our tests on six simple semiconductors and halides, the electrons' coupling lay within 20% of the value that follows from measurements in five (listed by Devreese, arXiv:cond-mat/0004497) and was half of it in CuCl (whose measured phonon we took from memory), and holes, edges of d or f bands and compounds of Pb, Bi or Po weren't tested."}, "notes": ["Spin–orbit coupling is left out. Where an edge is made of the levels of Se, other than s levels, it can change that carrier's mass severalfold, and the other values change with the mass.", "Masses are in electron masses, at the polar phonons' energy from each band edge, and α is the Fröhlich coupling. The model leaves out short-range forces, which can trap a carrier whatever its α.", "Here k is in the reciprocal vectors of the cell that is given."], "caution": "Some of these results are doubtful; see the notes after them.", "values": {"electron_frohlich_coupling": null, "electron_polaron_binding_meV": null, "electron_polaron_mass_m_e": null, "hole_frohlich_coupling": 1.12, "hole_polaron_binding_meV": 27, "hole_polaron_mass_m_e": 1.8, "mean_longitudinal_polar_phonon_meV": 24}, "structure": {"cell": {"a": 3.849, "b": 6.041, "c": 6.901, "alpha": 69.54, "beta": 87.06, "gamma": 81.91}, "sites": [["Ga", "1a", 0, 0, 0], ["Ga", "1a", 0.324, 0.582, 0.739], ["Se", "1a", 0.1234, 0.9949, 0.6667], ["Se", "1a", 0.4014, 0.4863, 0.4292], ["Se", "1a", 0.4973, 0.8919, 0.2387], ["Se", "1a", 0.8427, 0.4184, 0.9709]], "relaxed_in": "r²SCAN+rVV10", "starting_structure": "a calculated one from the Alexandria database"}, "ground_state": {"method": "r²SCAN+rVV10", "program": "dft", "energy_above_hull_meV_per_atom": 82, "magnetic_order": "none"}, "notes_on_the_results": {"notes": ["ε∞ is 8.57 and ε₀ is 12.5, and 1/ε∞ − 1/ε₀, as a mean over directions, is 0.0373. The longitudinal polar modes that screen most lie between 10 and 37 meV. One mean stands for them only roughly.", "Electrons, at a point near k = (0.02, 0.23, −0.08): the conductivity mass is 0.24, and α uses ⟨√m⟩² = 0.26. Summed over the polar modes, α is 0.48, and with a mean phonon of 24 meV the length √(ħ/2mω) is 24.8 Å. The polaron is bound by 11.5 meV, and its mass is 0.26. By direction and band, the masses run from about 0.13 to 0.42 or more, so one mass stands for them only roughly. None of these numbers for the electrons counts as a value, since in r²SCAN+rVV10 another valley at a point near k = (0.5, 0.25, 0.39), or a flat stretch of the band, lies within 0.05 eV of their edge, and the model leaves that out.", "Holes, at the zone-boundary point k = (0, 0.5, 0): the conductivity mass is 1.4, and α uses ⟨√m⟩² = 1.6. Summed over the polar modes, α is 1.12, and with a mean phonon of 24 meV the length √(ħ/2mω) is 10.0 Å. The polaron is bound by 27.3 meV, and its mass is 1.8. With the band's anisotropy, the coupling is taken to add to the polaron's mass as α = 1.37 would in a round band. By direction and band, the masses run from about 0.81 to 4.4 or more, so one mass stands for them only roughly.", "With so narrow a calculated gap, ε∞ and a light band's mass can be far off, and the polarons' values with them.", "The remaining notes are on the crystal's structure and ground state.", "At its size, the gap in r²SCAN+rVV10 is typically 20 to 40% too narrow, by our tests, and can be under half the real one."]}, "run_times": {"this_property": ["r²SCAN+rVV10 finite-difference Γ-point phonons with their ground state (6 atoms, 160 k-points): 82 s on 16 vCPUs (AMD EPYC).", "r²SCAN DFPT permittivity and Born charges with their ground state (6 atoms, 160 k-points, 576-point k-mesh for the density and further k-points of its own for the field's response): 2.2 min on 16 vCPUs (AMD EPYC).", "r²SCAN+rVV10 single point with band energies, 2 runs (6 atoms, 72 k-points): 6 s (bands at 189 k-points) and 12 s (bands at 393 k-points) on 16 vCPUs (AMD EPYC).", "r²SCAN+rVV10 single point with band energies, 2 runs (6 atoms, 72 k-points): 12 s (bands at 1 k-point) and 16 s (bands at 30 k-points) on 4 vCPUs (Intel Xeon).", "Together these used 64 vCPU-minutes."]}}